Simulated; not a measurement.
{"formula": "NaCu5O2(SeO3)2Cl3", "space_group": "Pnma", "property": "magnetic ground state among collinear orders", "method": {"name": "r²SCAN+U (U = 3 eV on Cu)", "program": "dft", "known_error": "It can choose the wrong order, or give one to a crystal that really has none, and on three antiferromagnets of divalent Cu in our tests, r²SCAN with a U made the strongest coupling 1.3 to 1.9 times the measured one. Its competing phases and elements may have used any of our builds. Put on one zero, their energies agreed within 0.13 meV per atom in nine of ten, but about one magnetic run in fifty ended in another state."}, "notes": ["The moments are spins alone, and a site's is that within a sphere whose radius is about 0.4 of its atom's shortest bond.", "A label such as Cu1 counts that element's sites, in the structure's order.", "In our tests on ten oxides and oxychlorides of divalent Cu, the gap in r²SCAN with a U missed measured ones by 0.4 eV on average, and was from 1.0 too narrow to 0.4 too wide."], "caution": "Some of these results are doubtful; see the notes after them.", "structure": {"cell": {"a": 17.76, "b": 6.447, "c": 10.511}, "sites": [["Na", "4c", 0.094, 0.25, 0.2308], ["Cu", "4c", 0.2809, 0.25, 0.7229], ["Cu", "4c", 0.3663, 0.25, 0.0019], ["Cu", "4c", 0.4008, 0.25, 0.5007], ["Cu", "8d", 0.2375, 0.501, 0.9698], ["Se", "4c", 0.0694, 0.25, 0.9214], ["Se", "4c", 0.1146, 0.25, 0.5833], ["Cl", "4c", 0.2458, 0.25, 0.2236], ["Cl", "4c", 0.4119, 0.25, 0.7471], ["Cl", "4c", 0.4642, 0.25, 0.1334], ["O", "4c", 0.006, 0.25, 0.0435], ["O", "4c", 0.17, 0.25, 0.7123], ["O", "4c", 0.2726, 0.25, 0.9025], ["O", "4c", 0.2956, 0.25, 0.5435], ["O", "8d", 0.1252, 0.0497, 0.9743], ["O", "8d", 0.1511, 0.053, 0.4894]], "relaxed_in": "r²SCAN+U (U = 3 eV on Cu)", "starting_structure": "a calculated one from the Materials Project"}, "values": {"magnetic_order": "antiferromagnetic", "kind_of_order_is_decided_in_this_method": true, "net_moment_μB_per_formula_unit": 0.0, "site_moments_μB": {"Cu1": [0.65, -0.65], "Cu2": [0.68, -0.68], "Cu3": [0.69, -0.69], "Cu4": [0.69, -0.69], "Cl2": [0.06, -0.06], "Cl3": [0.05, -0.05], "O2": [0.06, -0.06], "O3": [0.16, -0.16], "O4": [0.11, -0.11], "O6": [0.12, -0.12]}, "list_of_orders": [{"order": "the ground state's order (spins opposed in none of the Cu2–Cu4 pairs at 2.84 Å, all of the Cu3–Cu4 pairs at 2.93 Å, half of the Cu1–Cu4 pairs at 3.14 Å, none of the Cu3–Cu3 pairs at 4.80 Å and none of the Cu2–Cu3 pairs at 5.29 Å)", "energy_meV_per_magnetic_atom": -6.4}, {"order": "spins opposed in none of the Cu2–Cu4 pairs at 2.84 Å, all of the Cu3–Cu4 pairs at 2.93 Å, half of the Cu1–Cu4 pairs at 3.14 Å, all of the Cu3–Cu3 pairs at 4.80 Å and none of the Cu2–Cu3 pairs at 5.29 Å", "energy_meV_per_magnetic_atom": -5.6}, {"order": "spins opposed in none of the Cu2–Cu4 pairs at 2.84 Å, all of the Cu3–Cu4 pairs at 2.93 Å, 1/4 of the Cu1–Cu4 pairs at 3.14 Å, half of the Cu3–Cu3 pairs at 4.80 Å and half of the Cu2–Cu3 pairs at 5.29 Å", "energy_meV_per_magnetic_atom": -5.5}, {"order": "spins opposed in none of the Cu2–Cu4 pairs at 2.84 Å, all of the Cu3–Cu4 pairs at 2.93 Å, none of the Cu1–Cu4 pairs at 3.14 Å, none of the Cu3–Cu3 pairs at 4.80 Å and all of the Cu2–Cu3 pairs at 5.29 Å", "energy_meV_per_magnetic_atom": -5.2}, {"order": "parallel spins", "energy_meV_per_magnetic_atom": 0}]}, "ground_state": {"method": "r²SCAN+U", "program": "dft", "energy_above_hull_meV_per_atom": 10}, "notes_on_the_results": {"notes": ["By their coarse meshes of k-points, the list's energies can be several meV off.", "Spins are parallel out to 2.82 Å, and opposed in all of the Cu3–Cu4 pairs at 2.95 Å and in none of the Cu1–Cu4 pairs at 3.12 Å. The pairs that Cl bridges at over 140° are Cu–Cl–Cu at 5.30 Å (159°), all parallel.", "This is the lowest state found from 88 collinear starts. The list's distances and energies, per Cu, are from rougher runs with fewer k-points, on the structure relaxed from parallel spins. With the two compared states relaxed and with the full k-points, this state lies 7.9 meV per Cu below parallel spins. The list leaves out further states, from −4.7 up.", "The electrons with a U may settle in several states, and this is the lowest that a search found in this cell."]}}